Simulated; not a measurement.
{"formula": "Y8Si11", "space_group": "Imm2", "property": "dilute substitutional solute", "of": {"solute": "B", "on_the_site_of": "Si"}, "method": {"name": "r²SCAN supercell, relaxed in a fixed cell and corrected for its strain", "program": "dft", "known_error": "In pure non-magnetic metals, plain r²SCAN missed 22 measured heats of solution by 0.13 eV on average and up to 0.5, 32 changes of volume by 0.6 Å³ and up to 3.8, with transition metals' the worst, and 18 bindings with a vacancy by 0.07 eV and up to 0.2, and all three heats at saturation were 0.3 to 0.7 eV too high; no compound was checked."}, "notes": ["An element's sites are numbered in the order in which the structure lists them."], "caution": "Some of these results are doubtful; see the notes after them.", "structure": {"cell": {"a": 4.233, "b": 7.671, "c": 24.01}, "sites": [["Y", "2a", 0, 0, 0], ["Y", "2a", 0, 0, 0.2731], ["Y", "2b", 0, 0.5, 0.0046], ["Y", "2b", 0, 0.5, 0.2754], ["Y", "4d", 0, 0.2503, 0.8717], ["Y", "4d", 0, 0.2565, 0.1437], ["Si", "2a", 0, 0, 0.3973], ["Si", "2a", 0, 0, 0.5912], ["Si", "2a", 0, 0, 0.6893], ["Si", "2b", 0, 0.5, 0.3993], ["Si", "2b", 0, 0.5, 0.6805], ["Si", "4d", 0, 0.247, 0.4595], ["Si", "4d", 0, 0.256, 0.747], ["Si", "4d", 0, 0.2968, 0.5587]], "relaxed_in": "r²SCAN", "starting_structure": "a calculated one from the Open Quantum Materials Database"}, "values": {"replaces": "Si", "site": ["Si", "2a", 0, 0, 0.5912], "heat_of_solution_from_its_element_eV": 0.16, "chemical_potential_of_the_replaced_atom_for_that_heat_from_its_element_eV": -0.2, "heat_of_solution_at_saturation_eV": 0.58, "change_of_volume_Å3_per_solute_atom": -8.3}, "ground_state": {"method": "r²SCAN", "program": "dft", "energy_above_hull_meV_per_atom": 4, "magnetic_order": "none"}, "notes_on_the_results": {"notes": ["One atom of B took the place of one of Si in a supercell of 76 atoms that repeats every 11.4 Å, and the atoms were relaxed in the fixed cell. Each of eight unlike sites was calculated.", "Its heat of solution on Si2 is 0.16 eV, counted from α-rhombohedral B (space group R-3m). That is for the growth of the host that favours the solute most, with a chemical potential, counted from the element at 0 K, of −0.20 eV for Si, in equilibrium with solid Y₃Si₅ from our own calculations and solid YSi from the Materials Project. The heat would be 0.22 eV on Si3, 0.36 eV on Si6, 0.74 eV on Si8, 0.80 eV on Si1, 0.83 eV on Si4, 0.93 eV on Si7 and 1.11 eV on Si5. At saturation the heat on Si2 is 0.58 eV, with chemical potentials, counted from the elements at 0 K, of −0.42 eV for B and −0.20 eV for Si, in equilibrium with solid Y₃Si₅ from our own calculations, solid YSi from the Materials Project and solid YB₄ from the Materials Project. That heat depends on how stable solid Y₃Si₅ really is, for which only a predicted structure was used. The higher the heat at saturation, the less dissolves there. The other elements' sites weren't calculated, and may be cheaper.", "With the B on Si2, relaxing moves the nearest atoms: 3 Si by 0.18 to 0.33 Å inwards. The B ends 0.06 Å off the site, and as nearest neighbours has 3 Si at 2.10 Å. By the cell's stress and the host's bulk modulus, each atom of B would shrink the crystal by 8.3 Å³, or 40% of a mean atom's volume. This state has no moments, and no run started with one on the solute.", "On Si3 the B would change the volume by −11.0 Å³, and has 3 Si at 2.11 to 2.17 Å. On Si6 it would change the volume by −9.4 Å³, and has 3 Si at 2.13 to 2.17 Å. On Si8 it would change the volume by −6.6 Å³, ends 0.55 Å off the site, and has 2 Si at 2.00 Å. On Si1 it would change the volume by −8.9 Å³, and has 2 Si at 2.10 Å.", "No site between the atoms was calculated, and B usually prefers one in a metal. Each cell was relaxed again after the B had been pushed 0.3 Å off its place, so that no symmetry could hold it. That gained no more than 0.02 eV. A lower form may still have been missed. Zero-point motion and the entropy of vibrations are left out."]}, "run_times": {"this_property": ["Choice of a supercell: 2 s on 16 vCPUs (Intel Xeon).", "r²SCAN single point, 11 runs: from 39 s (19 atoms, 384 k-points) to 4.8 min (76 atoms, 96 k-points) on 16 vCPUs, summing to 30 min.", "r²SCAN relaxation in a fixed cell, 24 runs (76 atoms, 12 k-points): from 36 s (4 steps) to 66 s (6 steps) on 16 vCPUs (AMD EPYC), summing to 20 min.", "Together these used 14 vCPU-hours.", "Its runs, timed or not, include those on the perfect crystal, but not any shared ones behind its elements' energies and its competing phases."]}}